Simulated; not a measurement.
{"formula": "CsAu", "space_group": "Pm-3m", "property": "each d shell's own U and V, and the gap and moments with them", "method": {"name": "linear response for U and V, starting from the crystal as relaxed in r²SCAN", "program": "dft", "settings": {"element": "Au"}, "run_in": "PBEsol+U", "as_run": ["No linear response was run, so there is no U. In the DFT code, in PBEsol with a first guess of U, every d orbital of Au is at least 98% filled. Our scripts count that as a full shell, which gets no U."], "in_general": "U, the repulsion within a d shell, and V, that with the ligands' p shells, come from their occupations' response to shifted levels, self-consistently in PBEsol, on the ground state's structure and magnetic order. A U belongs to its functional and orbitals, here the 2+ ions'. Gaps missed measured ones by 0.7 eV on average. A 3d oxide's valence top can be falsely O p, as in LiCoO₂. The DFT code calculates the states, their responses and each U and V. Our own scripts take means, gaps and orbitals' shares from its outputs, and the middle of any V that it gives only as a range."}, "structure": {"cell": {"a": 4.274}, "sites": [["Cs", "1a", 0, 0, 0], ["Au", "1b", 0.5, 0.5, 0.5]], "relaxed_in": "r²SCAN", "starting_structure": "a measured one from the Crystallography Open Database"}, "values": {"mean_U_by_linear_response_in_eV": null, "mean_V_to_the_ligands_by_linear_response_in_eV": null, "band_gap_by_PBEsol+U+V_in_eV": null, "largest_moment_of_an_atom_by_PBEsol+U+V_in_μB": null, "d_share_of_the_valence-band_top_by_PBEsol+U+V_in_%": null}, "notes_on_the_results": {"notes": ["No linear response was run, so there is no U. In the DFT code, in PBEsol with a first guess of U, every d orbital of Au is at least 98% filled. Our scripts count that as a full shell, which gets no U."]}, "run_times": {"this_calculation": ["PBEsol+U ground state (2 atoms, 3×3×3 k-mesh): 1 s on 4 vCPUs (AMD EPYC)."]}}